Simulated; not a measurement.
{"formula": "NaNd2CuS4", "space_group": "Cmcm", "property": "effective masses", "method": {"name": "r²SCAN without spin–orbit coupling or phonons, as the bare bands' conductivity masses, averaged over each edge's carriers at 300 K", "program": "Our DFT code and BoltzTraP2 26.3.1"}, "notes": ["A carrier's mass is the harmonic mean over directions.", "The distance to the next band is the least at one k-point, among the states within 0.1 eV of the edge.", "Real 4f levels, which are left out, can lie within the gap, and then take the place of a band edge.", "Coordinates of k are in the reciprocal axes of the conventional cell.", "The remaining notes are on the crystal's structure and ground state.", "Nd is calculated as trivalent, with its 4f electrons held in the core, so their moment and levels are left out. Its PAW file is pslibrary's, regenerated with an added f projector that was set by agreement with VASP.", "r²SCAN puts Cu's and Ag's filled d levels too high, so such a compound's gap is typically 0.6 to 1.1 eV too narrow, and can close."], "caution": "Some of these results are doubtful; see the notes after them.", "structure": {"cell": {"a": 4.023, "b": 13.433, "c": 13.978}, "sites": [["Na", "4c", 0, 0.1095, 0.25], ["Nd", "8f", 0, 0.365, 0.0651], ["Cu", "4c", 0, 0.841, 0.25], ["S", "4a", 0, 0, 0], ["S", "4c", 0, 0.4407, 0.25], ["S", "8f", 0, 0.2688, 0.6201]], "relaxed_in": "r²SCAN", "starting_structure": "a calculated one from the Alexandria database"}, "values": {"electron_mass_mₑ": 0.66, "electron_masses_by_direction_mₑ": {"along a": 0.32, "along b": 0.92, "along c": 3.5}, "electron_density_of_states_mass_mₑ": 1.0, "effective_density_of_conduction_states_at_300_K_per_cm3": 2.6e+19, "conduction_bottom_at": "zone-boundary point k = (0, 1, 0)", "distance_to_the_next_conduction_band_eV": 0.0, "hole_mass_mₑ": 1.1, "hole_masses_by_direction_mₑ": {"along a": 0.49, "along c": 1.7, "along b": 11}, "hole_density_of_states_mass_mₑ": 1.8, "effective_density_of_valence_states_at_300_K_per_cm3": 6.2e+19, "valence_top_at": "Γ", "distance_to_the_next_valence_band_eV": 0.03}, "ground_state": {"method": "r²SCAN", "program": "our DFT code", "energy_above_hull_meV_per_atom": 31, "magnetic_order_without_4f_moments": "none"}, "notes_on_the_results": {"notes": ["The gap of these bands, 1.06 eV, is well under HSE06's, 1.78, so their edges may be other states than the real ones, or have other shapes."], "on_the_method": {"known_error": "These bands' gap is far from HSE06's, which our tests don't cover, and a light band's mass can then be off by a factor of two or more."}}, "run_times": {"this_property": ["Our DFT code, r²SCAN single point with band energies, 6 runs (16 atoms, 24 k-points): from 9 s (bands at 40 k-points) to 15 s (bands at 320 k-points) on 16 vCPUs (AMD EPYC), summing to 69 s.", "BoltzTraP2, band interpolation and Boltzmann transport (16 atoms, 6 bands, 498 irreducible k-points): 26 s on 4 vCPUs (AMD EPYC).", "Together these used 20 vCPU-minutes."]}}